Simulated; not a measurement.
{"formula": "BeBr2", "space_group": "Ibam", "property": "relaxed structure and ground state", "method": {"name": "r²SCAN", "program": "VASP 6.6.1", "in_general": "The crystal is relaxed with density functional theory in VASP, a plane-wave PAW code, using r²SCAN, a meta-GGA functional, with spin. DFT starts from a learned potential's guess (PET-MAD or PET-OMat) where that lies near the starting structure, and from the starting structure too where the guess goes far. A few collinear magnetic orders are tried wherever a moment survives, and the relaxation keeps the starting symmetry unless such an order lowers it. All this is at 0 K, for perfectly ordered crystals, without zero-point energy, spin–orbit coupling, a Hubbard U or long-range dispersion forces. VASP gives the energies, forces and stresses, and our own optimiser moves the atoms and the cell, with the stress corrected for the finite cutoff."}, "structure": {"cell": {"a": 5.767, "b": 10.742, "c": 5.565}, "sites": [["Be", "4a", 0, 0, 0.25], ["Br", "8j", 0.2078, 0.1118, 0]], "relaxed_in": "r²SCAN", "starting_structure": "a measured one from the Crystallography Open Database", "before_relaxation": {"space_group": "Ibam", "cell": {"a": 5.569, "b": 10.405, "c": 5.543}, "sites": [["Be", "4a", 0, 0, 0.25], ["Br", "8j", 0.2142, 0.115, 0]]}}, "values": {"volume_Å3_per_atom": 28.73, "density_g_per_cm3": 3.25, "formation_energy_eV_per_atom": -1.162, "cohesive_energy_eV_per_atom": 3.31, "band_gap_eV": 5.95, "least_direct_gap_eV": 6.22, "magnetic_order": "none"}, "measured": ["Measured at an unlisted temperature: a = 5.569 Å, b = 10.405 Å and c = 5.543 Å (Zhurnal Neorganicheskoi Khimii 45, 1619, 2000; COD 1526850). The relaxed volume is 7.3% larger. In the measured cell, the relaxed fractional coordinates put every atom within 0.05 Å of its measured place."], "notes_on_the_results": {"notes": ["Relaxed BeBr₂: space group Ibam, 6 atoms in the primitive cell, 28.73 Å³ per atom, 3.25 g/cm³", "Neighbours: Be has 4 Br at 2.19 Å [BeBr₄ tetrahedron, angles 101 to 114°]. Br has 2 Be at 2.19 Å (79° apart). The shortest Be–Be distance is 2.78 Å.", "The strongest bonds, judged by their lengths, form chains, and the shortest contact between those is Br–Br at 4.10 Å.", "Formation energy: −1.162 eV per atom, from hcp Be (space group P6_3/mmc) and solid Br₂ (space group Cmce).", "Cohesive energy: 3.31 eV per atom, from free atoms. The elements' own are Be 3.80, Br 1.32. These all leave out spin–orbit coupling, which usually lowers a free atom's energy more than a bound one's, and so would probably lower the crystal's cohesive energy by up to about 0.10 eV per atom.", "Magnetism: no moments survive from a start with parallel spins.", "Band gap (r²SCAN): 5.95 eV, indirect, from a point near k = (0.54, 0, 0) to Γ. The least direct gap is 6.22 eV, at Γ. Here k is in the reciprocal axes of the conventional cell."]}, "run_times": {"this_calculation": ["VASP, r²SCAN single point (6 atoms, 32 k-points, spin-polarised, light settings): 40 s on 4 vCPUs (Intel Xeon).", "The learned potential PET-OMat, finite-difference Hessian to precondition DFT's relaxation, 2 runs (6 atoms): 9 to 10 s each on 4 vCPUs (AMD EPYC).", "VASP, r²SCAN relaxation, 2 runs (6 atoms, 3 steps): 68 s (32 k-points) and 2.4 min (128 k-points) on 4 vCPUs.", "VASP, r²SCAN single point with band energies (6 atoms, 72 k-points, bands at 88 k-points): 2.0 min on 4 vCPUs (Intel Xeon).", "Together these used 26 vCPU-minutes."]}}